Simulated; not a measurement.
{"material": "amorphous Be₀.₅Si₀.₅O₁.₀₉N₀.₂₇ on monolayer MoS₂", "family": "amorphous insulators on monolayer channels", "design": {"channel": "MoS2", "host": "Be", "guest": "Si", "share": 0.5, "nitrogen": 0.2}, "what": "one cell of amorphous Be₀.₅Si₀.₅O₁.₀₉N₀.₂₇", "formula": "Be28N16O60Si28", "method": "Quenched from the melt with the learned potential PET-MAD, which also gave the vibrations, and relaxed with its cell in r²SCAN (our DFT code). The gap with vibrations is from one snapshot, so its difference from the gap at rest is noisy. A gap is at Γ. It passes over one filled level for every 20 anions, and up to as many empty ones that are spread over fewer than ten atoms. The optical permittivity is from r²SCAN in VASP.", "check_against_measurements": {"summary": "This method failed its check, against 20 barriers for holes by photoemission on MoS₂ and WS₂ of one or more layers. A change of insulator was 1.31 eV off (root mean square), where 0.5 was allowed and predicting no change gives 1.28. The values were 1.0 eV off, and the worst, one each of TiO₂ and ZnO, 2.5 eV. Three changes of channel on silica were 0.95 eV off, against 0.57. Six conduction edges by internal photoemission were from 0.4 eV too low to 1.4 eV too high. These figures are from before hydrogen was tethered to the anions in the melt. The channel's gap, which the barrier for electrons subtracts, is unchecked, as are the density, the permittivity and the bonds.", "properties": {}}, "caveats": ["By our own rule, a cell is partly crystallised if its cations' strongest Bragg peak is over half a perfect crystal's. Glassy ones have 0.15 to 0.4 of it, and some lie between.", "The hybrid's gaps of these glasses can miss those of real films by about 2 eV either way. Silica's is 9.9 eV against a measured 8.9 (Afanas'ev and Stesmans, 2000)."], "quench_ps": 14.7, "partly_crystallised": false, "density_g_cm3": 2.471, "optical_permittivity_zz": 2.69, "gap_ev": {"r2scan": 5.015, "hse06": 6.022, "dielectric_dependent_pbe0": 7.901, "dielectric_dependent_pbe0_with_vibrations": 7.538}, "cations": {"Be": {"anions_around": 3.357, "median_bond_angstrom": 1.622}, "Si": {"anions_around": 4.036, "median_bond_angstrom": 1.65}}, "largest_force_left_ev_angstrom": 0.034, "structure_from_learned_potential": {"lattice_angstrom": [[11.383, 0.0, 0.0], [0.0, 11.383, 0.0], [0.0, 0.0, 11.383]], "sites_fractional": [["Si", 0.4776, 0.4265, 0.3479], ["O", 0.3848, 0.1647, 0.8514], ["Si", 0.0953, 0.8311, 0.5867], ["Si", 0.9443, 0.7406, 0.803], ["O", 0.769, 0.5623, 0.1556], ["O", 0.7931, 0.7156, 0.7775], ["Be", 0.957, 0.6525, 0.5604], ["O", 0.4139, 0.2071, 0.6416], ["N", 0.1521, 0.7445, 0.0047], ["O", 0.9334, 0.7095, 0.1304], ["Si", 0.737, 0.7131, 0.6379], ["Si", 0.5073, 0.0588, 0.1441], ["Be", 0.2702, 0.0056, 0.0814], ["O", 0.3903, 0.0895, 0.0667], ["O", 0.2371, 0.5667, 0.6322], ["O", 0.5991, 0.3741, 0.0026], ["Si", 0.1346, 0.5626, 0.5343], ["Be", 0.1109, 0.7776, 0.3797], ["O", 0.483, 0.1339, 0.4321], ["O", 0.3714, 0.7669, 0.9095], ["Si", 0.0905, 0.4158, 0.1404], ["Si", 0.0617, 0.7653, 0.1329], ["Si", 0.5609, 0.5515, 0.7506], ["N", 0.7202, 0.7535, 0.0201], ["Si", 0.0878, 0.199, 0.4857], ["Si", 0.6241, 0.7883, 0.3325], ["Be", 0.4427, 0.6538, 0.2198], ["N", 0.0576, 0.2908, 0.6031], ["O", 0.4126, 0.5474, 0.3045], ["O", 0.5847, 0.0402, 0.7302], ["Be", 0.1316, 0.4384, 0.9148], ["Be", 0.687, 0.7195, 0.8872], ["N", 0.2267, 0.4285, 0.2145], ["N", 0.352, 0.6377, 0.1172], ["Be", 0.4239, 0.2181, 0.511], ["N", 0.1012, 0.9082, 0.4458], ["O", 0.4472, 0.9906, 0.2621], ["O", 0.6904, 0.2361, 0.7181], ["N", 0.1265, 0.2758, 0.0944], ["Si", 0.12, 0.2765, 0.739], ["O", 0.0969, 0.5051, 0.0292], ["O", 0.7318, 0.0702, 0.5642], ["N", 0.615, 0.9229, 0.4062], ["O", 0.6173, 0.6246, 0.634], ["O", 0.8372, 0.4109, 0.9595], ["Si", 0.3582, 0.8875, 0.6359], ["Be", 0.954, 0.975, 0.7601], ["Si", 0.7327, 0.3326, 0.0112], ["O", 0.1787, 0.0629, 0.1756], ["O", 0.3663, 0.3429, 0.4029], ["Si", 0.1004, 0.886, 0.9509], ["Be", 0.9234, 0.3918, 0.8617], ["Be", 0.5024, 0.3605, 0.0908], ["O", 0.9659, 0.0015, 0.2696], ["Be", 0.6435, 0.2629, 0.24], ["Be", 0.2275, 0.984, 0.4674], ["Si", 0.7273, 0.9438, 0.5039], ["O", 0.5055, 0.7705, 0.2487], ["O", 0.3522, 0.998, 0.7278], ["Si", 0.7446, 0.3616, 0.6931], ["O", 0.6962, 0.8521, 0.6224], ["Si", 0.2858, 0.4971, 0.7435], ["O", 0.5623, 0.938, 0.0844], ["O", 0.9651, 0.1268, 0.9783], ["O", 0.9721, 0.1175, 0.4661], ["Be", 0.5851, 0.9019, 0.7321], ["Be", 0.1433, 0.1884, 0.2156], ["O", 0.5718, 0.6497, 0.8502], ["O", 0.044, 0.9047, 0.0868], ["N", 0.5777, 0.4491, 0.4542], ["Be", 0.3211, 0.23, 0.7391], ["Be", 0.481, 0.7668, 0.8381], ["O", 0.3232, 0.8721, 0.1123], ["Be", 0.3925, 0.1978, 0.9796], ["Be", 0.1107, 0.6196, 0.937], ["N", 0.9864, 0.8713, 0.8593], ["O", 0.7723, 0.9863, 0.0025], ["O", 0.2074, 0.9821, 0.9411], ["O", 0.6883, 0.2554, 0.3658], ["O", 0.0065, 0.5209, 0.5877], ["O", 0.214, 0.5345, 0.8601], ["Si", 0.9732, 0.9871, 0.4077], ["Si", 0.7903, 0.702, 0.1382], ["O", 0.1273, 0.7483, 0.2525], ["Si", 0.6699, 0.8906, 0.9987], ["O", 0.7454, 0.2022, 0.956], ["Be", 0.1433, 0.0638, 0.6564], ["Be", 0.2722, 0.0594, 0.8312], ["N", 0.3669, 0.932, 0.4902], ["Si", 0.7079, 0.3765, 0.4299], ["Si", 0.2262, 0.3692, 0.3555], ["O", 0.5302, 0.3668, 0.2284], ["O", 0.8237, 0.6612, 0.5458], ["Be", 0.2635, 0.3277, 0.1093], ["O", 0.1912, 0.1024, 0.5305], ["O", 0.6516, 0.4462, 0.757], ["Be", 0.4317, 0.8693, 0.1922], ["Be", 0.3084, 0.542, 0.2032], ["O", 0.2292, 0.8241, 0.6455], ["Be", 0.0576, 0.0041, 0.178], ["Si", 0.4781, 0.9966, 0.4105], ["Be", 0.4542, 0.1026, 0.7304], ["O", 0.1782, 0.4751, 0.4347], ["O", 0.6121, 0.8584, 0.8652], ["N", 0.0909, 0.6976, 0.4928], ["O", 0.8574, 0.913, 0.4565], ["Be", 0.0495, 0.2312, 0.9767], ["O", 0.8768, 0.393, 0.7346], ["O", 0.7405, 0.7766, 0.2515], ["Si", 0.8278, 0.4486, 0.2163], ["O", 0.0503, 0.9633, 0.6598], ["O", 0.9692, 0.4383, 0.2076], ["O", 0.3788, 0.3153, 0.0474], ["O", 0.7771, 0.3744, 0.5553], ["N", 0.1423, 0.2482, 0.3534], ["Si", 0.8355, 0.0941, 0.9312], ["O", 0.9874, 0.7531, 0.6646], ["O", 0.5957, 0.1599, 0.1645], ["N", 0.056, 0.3327, 0.8635], ["Be", 0.5989, 0.5815, 0.495], ["O", 0.9952, 0.6269, 0.8639], ["O", 0.7993, 0.4563, 0.3534], ["Be", 0.9602, 0.3966, 0.6185], ["O", 0.6142, 0.6871, 0.4248], ["Si", 0.3081, 0.7474, 0.0327], ["O", 0.7607, 0.3321, 0.1584], ["O", 0.4269, 0.5118, 0.7405], ["Si", 0.7177, 0.0988, 0.7034], ["O", 0.4722, 0.819, 0.6979], ["N", 0.1831, 0.1472, 0.7598], ["N", 0.8354, 0.0557, 0.7834], ["O", 0.2554, 0.3561, 0.7344]]}, "structure_after_r2scan": {"lattice_angstrom": [[11.08, -0.063, 0.133], [-0.063, 11.733, -0.077], [0.133, -0.077, 11.493]], "sites_fractional": [["Si", 0.4699, 0.4344, 0.3422], ["O", 0.3802, 0.157, 0.8621], ["Si", 0.1032, 0.8296, 0.5888], ["Si", 0.9447, 0.7455, 0.8035], ["O", 0.7563, 0.5618, 0.1509], ["O", 0.7918, 0.7192, 0.7759], ["Be", 0.9614, 0.6562, 0.5641], ["O", 0.4301, 0.1967, 0.6606], ["N", 0.1486, 0.7465, 0.0051], ["O", 0.931, 0.703, 0.1292], ["Si", 0.7377, 0.7157, 0.6377], ["Si", 0.5099, 0.0579, 0.1526], ["Be", 0.269, 0.0055, 0.0825], ["O", 0.3938, 0.0852, 0.0734], ["O", 0.2492, 0.5463, 0.6096], ["O", 0.5962, 0.3648, 0.0008], ["Si", 0.1368, 0.5636, 0.5243], ["Be", 0.1143, 0.7788, 0.3817], ["O", 0.4924, 0.1254, 0.4364], ["O", 0.3714, 0.7718, 0.9111], ["Si", 0.0848, 0.4201, 0.1287], ["Si", 0.0579, 0.7669, 0.1342], ["Si", 0.5648, 0.5523, 0.7518], ["N", 0.7194, 0.7551, 0.0223], ["Si", 0.0929, 0.2009, 0.4806], ["Si", 0.6206, 0.7857, 0.3375], ["Be", 0.4389, 0.6606, 0.2177], ["N", 0.0642, 0.2935, 0.5977], ["O", 0.4132, 0.5524, 0.2924], ["O", 0.5897, 0.0381, 0.7449], ["Be", 0.1282, 0.4416, 0.9016], ["Be", 0.6866, 0.7224, 0.8885], ["N", 0.2211, 0.4337, 0.2025], ["N", 0.3489, 0.6451, 0.1152], ["Be", 0.4473, 0.1887, 0.536], ["N", 0.1096, 0.9061, 0.4508], ["O", 0.4471, 0.9889, 0.2685], ["O", 0.6977, 0.2349, 0.7147], ["N", 0.1169, 0.2802, 0.0904], ["Si", 0.1231, 0.2746, 0.7333], ["O", 0.0965, 0.5045, 0.0169], ["O", 0.7277, 0.0641, 0.5683], ["N", 0.6202, 0.9185, 0.4083], ["O", 0.62, 0.623, 0.6352], ["O", 0.8379, 0.4013, 0.9551], ["Si", 0.3623, 0.8867, 0.6421], ["Be", 0.962, 0.9753, 0.7621], ["Si", 0.7321, 0.3255, 0.011], ["O", 0.1715, 0.0689, 0.1697], ["O", 0.3519, 0.3595, 0.3879], ["Si", 0.0975, 0.8851, 0.9538], ["Be", 0.9224, 0.3825, 0.8545], ["Be", 0.5001, 0.3551, 0.0936], ["O", 0.9674, 0.9937, 0.2793], ["Be", 0.6394, 0.2663, 0.2437], ["Be", 0.2341, 0.9854, 0.4705], ["Si", 0.7289, 0.9397, 0.5099], ["O", 0.5005, 0.7743, 0.2534], ["O", 0.3497, 0.9945, 0.7336], ["Si", 0.7432, 0.3616, 0.6895], ["O", 0.6978, 0.8514, 0.6263], ["Si", 0.2863, 0.4911, 0.7299], ["O", 0.5644, 0.9373, 0.0935], ["O", 0.9697, 0.1251, 0.9738], ["O", 0.9787, 0.1119, 0.4717], ["Be", 0.5914, 0.9031, 0.7411], ["Be", 0.1329, 0.1921, 0.2088], ["O", 0.5722, 0.6505, 0.8497], ["O", 0.0379, 0.9023, 0.09], ["N", 0.5674, 0.458, 0.4505], ["Be", 0.3257, 0.2253, 0.7492], ["Be", 0.4823, 0.7669, 0.8378], ["O", 0.3219, 0.8744, 0.1141], ["Be", 0.3928, 0.1896, 0.9889], ["Be", 0.1062, 0.6214, 0.9347], ["N", 0.986, 0.8733, 0.8596], ["O", 0.7744, 0.9856, 0.9997], ["O", 0.2056, 0.9816, 0.9436], ["O", 0.6826, 0.2653, 0.3683], ["O", 0.0085, 0.5262, 0.5903], ["O", 0.2058, 0.5356, 0.8398], ["Si", 0.9805, 0.9837, 0.4155], ["Si", 0.7844, 0.6978, 0.1375], ["O", 0.122, 0.7559, 0.2533], ["Si", 0.6721, 0.8889, 0.0026], ["O", 0.7442, 0.1963, 0.9597], ["Be", 0.15, 0.067, 0.6507], ["Be", 0.2643, 0.0588, 0.8341], ["N", 0.3717, 0.9322, 0.499], ["Si", 0.6994, 0.3856, 0.4288], ["Si", 0.2135, 0.3769, 0.3426], ["O", 0.529, 0.3682, 0.2276], ["O", 0.8272, 0.6686, 0.5428], ["Be", 0.2573, 0.3287, 0.1062], ["O", 0.2, 0.107, 0.5236], ["O", 0.6507, 0.4451, 0.7581], ["Be", 0.4359, 0.8719, 0.1904], ["Be", 0.3077, 0.5448, 0.1939], ["O", 0.2358, 0.815, 0.6504], ["Be", 0.0539, 0.0009, 0.1806], ["Si", 0.4832, 0.9914, 0.4137], ["Be", 0.4565, 0.0939, 0.7484], ["O", 0.1547, 0.4822, 0.4139], ["O", 0.6144, 0.8562, 0.8704], ["N", 0.0993, 0.6991, 0.4941], ["O", 0.864, 0.9102, 0.4677], ["Be", 0.0489, 0.2328, 0.9716], ["O", 0.8793, 0.3917, 0.7285], ["O", 0.7392, 0.7676, 0.2549], ["Si", 0.8184, 0.4539, 0.2116], ["O", 0.0626, 0.9618, 0.6619], ["O", 0.9633, 0.4505, 0.1987], ["O", 0.3772, 0.3049, 0.0522], ["O", 0.7667, 0.383, 0.5531], ["N", 0.1345, 0.2525, 0.3456], ["Si", 0.8371, 0.0926, 0.9296], ["O", 0.9913, 0.7566, 0.6663], ["O", 0.5976, 0.1588, 0.1741], ["N", 0.0576, 0.3303, 0.8579], ["Be", 0.5918, 0.5853, 0.4959], ["O", 0.9906, 0.6353, 0.8643], ["O", 0.7925, 0.4624, 0.3489], ["Be", 0.9704, 0.4014, 0.6175], ["O", 0.6032, 0.6922, 0.4328], ["Si", 0.3069, 0.752, 0.0342], ["O", 0.7584, 0.3347, 0.1565], ["O", 0.4286, 0.5136, 0.738], ["Si", 0.7224, 0.0996, 0.706], ["O", 0.4773, 0.8224, 0.7034], ["N", 0.1842, 0.1485, 0.756], ["N", 0.8417, 0.0573, 0.7825], ["O", 0.2638, 0.3513, 0.7319]]}, "run_times": ["r²SCAN and HSE06 on the channel in our DFT code, 2 runs (3 to 12 atoms): 8 to 30 s each on 16 vCPUs (AMD EPYC, Intel Xeon).", "melt, quench and vibrations of the glass with PET-MAD, 6 runs (132 atoms): 3,693 to 4,147 s each on 4 vCPUs (AMD EPYC).", "r²SCAN relaxation of the glass in our DFT code, 6 runs (132 atoms): 195 to 330 s each on 16 vCPUs (AMD EPYC, Intel Xeon).", "levels of the glass in our DFT code, once with HSE06 and twice with dielectric-dependent PBE0, 6 runs (132 atoms): 140 to 276 s each on 16 vCPUs (AMD EPYC, Intel Xeon).", "melt and quench of the film with PET-MAD, 16 runs (158 atoms): 1,900 to 3,773 s each on 4 vCPUs (AMD EPYC, Intel Xeon).", "relaxation of the sheet on the film with PET-MAD and D3, 16 runs (194 atoms): 597 to 996 s each on 4 vCPUs (AMD EPYC).", "r²SCAN+rVV10 relaxation of the stack in our DFT code, 16 runs (194 atoms): 61 to 322 s each on 16 vCPUs (AMD EPYC, Intel Xeon)."]}